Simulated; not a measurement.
{"material": "amorphous Sb₄₀Se₃₈S₂₂", "nominal_atomic_percent": {"S": 22.0, "Sb": 40.0, "Se": 38.0}, "how_its_cells_were_made": "A learned potential (a NEP) cooled 6 melts of about 100 atoms (starting temperature 1200 K) at 0.7 K/ps, under 0.3 GPa, and another, PET-MAD, annealed them. VASP, in r²SCAN+rVV10 without spin, then relaxed each glass's atoms and volume at 0 K. The melts were cooled under a load, which was chosen to bring six trial glasses near their measured densities. So fast a quench leaves more disorder than a real glass has, and the composition may really crystallise or unmix.", "cell": "Number 1 of 6. One cell's values scatter about the glass's.", "atoms_in_the_cell": {"S": 22, "Sb": 40, "Se": 38}, "structure": {"method": "A learned potential's quench, last relaxed in r²SCAN+rVV10 by our DFT code.", "cubic_cell_side_angstrom": 14.41, "positions_angstrom": {"S": [[6.07, 7.41, 1.76], [1.83, 12.3, 11.25], [12.73, 4.38, 3.01], [11.82, 0.31, 7.08], [7.37, 1.08, 12.86], [5.76, 10.8, 7.3], [2.49, 12.35, 2.47], [11.23, 6.24, 7.34], [5.45, 12.24, 10.32], [2.26, 8.9, 11.27], [11.97, 7.89, 13.45], [8.78, 9.5, 0.98], [13.93, 11.91, 8.5], [5.6, 7.56, 6.06], [14.39, 9.89, 2.71], [13.67, 3.68, 7.27], [2.27, 6.51, 6.27], [12.8, 5.29, 10.65], [8.49, 14.16, 6.5], [7.14, 4.28, 14.35], [3.55, 4.17, 3.77], [4.59, 13.33, 13.48]], "Sb": [[8.43, 2.06, 8.79], [7.15, 10.96, 2.01], [5.81, 4.99, 6.32], [2.23, 10.26, 13.3], [2.46, 6.69, 12.4], [10.02, 1.58, 12.1], [14.2, 3.12, 11.78], [10.86, 6.09, 12.15], [13.87, 5.95, 1.35], [6.05, 14.14, 6.98], [12.61, 9.8, 8.26], [9.13, 9.91, 11.09], [7.63, 2.0, 0.79], [3.18, 6.57, 3.97], [12.93, 9.36, 11.74], [6.54, 6.04, 10.08], [5.57, 10.62, 4.89], [13.9, 12.25, 2.28], [10.44, 11.88, 0.33], [8.36, 1.42, 4.64], [4.7, 4.05, 0.55], [10.59, 3.99, 1.86], [6.23, 3.1, 11.81], [3.83, 13.86, 11.18], [11.64, 4.19, 8.58], [0.49, 1.59, 8.12], [3.79, 7.83, 7.72], [2.35, 10.02, 3.07], [11.47, 12.86, 5.45], [8.0, 7.05, 3.33], [6.53, 12.17, 12.54], [1.37, 3.27, 4.47], [2.5, 13.16, 5.07], [7.07, 8.03, 14.01], [1.86, 11.34, 8.87], [7.64, 9.23, 7.69], [14.22, 2.07, 1.13], [13.39, 13.61, 12.44], [13.48, 6.93, 6.47], [12.16, 1.87, 5.2]], "Se": [[14.03, 10.88, 13.6], [9.38, 0.0, 10.14], [8.94, 11.17, 8.86], [2.41, 10.59, 5.68], [5.99, 2.04, 5.8], [1.69, 1.29, 2.78], [9.15, 3.7, 10.81], [2.74, 13.57, 7.94], [3.87, 2.73, 12.84], [6.32, 8.65, 9.88], [1.66, 2.94, 10.0], [0.62, 6.77, 3.54], [11.74, 3.91, 13.95], [5.01, 6.41, 12.78], [10.33, 7.85, 10.08], [5.24, 13.24, 4.57], [5.89, 1.83, 9.51], [12.57, 9.25, 5.72], [5.33, 1.75, 1.79], [9.92, 6.47, 1.63], [13.96, 13.25, 4.72], [8.14, 10.74, 4.45], [12.56, 1.43, 10.69], [4.17, 5.6, 9.08], [1.86, 7.85, 0.21], [0.89, 0.76, 13.48], [11.46, 11.19, 2.6], [10.82, 0.16, 3.61], [11.75, 14.21, 14.39], [1.2, 4.22, 0.49], [10.0, 3.28, 5.55], [7.04, 4.73, 3.96], [0.09, 8.04, 8.64], [7.86, 5.3, 7.86], [8.31, 13.15, 1.23], [11.3, 11.37, 11.46], [2.5, 2.09, 6.47], [5.45, 10.04, 13.7]]}}, "density": {"method": "The volume that VASP's r²SCAN+rVV10 gave after the learned potential's quench.", "known_error": "It was about 4% under the measured density in 32 chalcogenide glasses and films.", "g_per_cm3": 4.76}, "thermal_conductivity": {"method": "Calculated by the harmonic theory of Allen and Feldman, in r²SCAN+rVV10 without spin, by our plane-wave PAW DFT code. That relaxed the cell's atoms again at its volume, to 0.003 eV/Å, and found its force constants by perturbation theory, at 300 eV and Γ. They were interpolated to 4×4×4 wavevectors, with the long-ranged forces of the Born charges. A mode's diffusivity sums its couplings to the others by the heat flux, and we gave that sum's delta function a Gaussian's standard deviation of 0.37 meV, which is four spacings of the lower half of the modes. The modes have Bose–Einstein statistics, and the structure is frozen at every temperature. Anharmonicity, the long free paths of sound waves, any electrons' heat and a film's interfaces are left out.", "known_error": "It usually reads low, and it failed its check on changes. For about 35 chalcogenide glasses and films at room temperature, it gave a median of about 0.75 of the measured value, and 0.6 to 1.15 for eight in ten. Most bulk selenides read about 0.7, as did Ge₂Sb₂Te₅, the best-measured film, while one laboratory's films and two Te-rich glasses mostly read high. It followed the changes among bulk Ge–Ga–Se glasses, but among like tellurides it did worse than assuming none. Other temperatures are unchecked, and many such glasses soften or crystallise below 600 K.", "cautions": ["Some of these results are doubtful; see the notes after them."], "at_300_k_w_per_m_k": 0.168, "along_x_y_and_z_at_300_k_w_per_m_k": [0.165, 0.161, 0.178], "by_temperature_w_per_m_k": {"100 K": 0.149, "150 K": 0.16, "200 K": 0.164, "250 K": 0.167, "300 K": 0.168, "400 K": 0.17, "500 K": 0.17, "600 K": 0.171}, "notes_on_the_results": {"cautions": ["In this cell, some interpolated modes away from Γ are imaginary, and are left out."]}}, "dielectric_response": {"method": "Perturbation theory in r²SCAN+rVV10 by our DFT code, on one shifted k-point, with the ions' part from the harmonic modes at Γ. One soft mode can dominate that part in a cell.", "known_error": "These weren't checked against measurements, and defect levels in a quenched cell's gap can inflate them. In 99 chalcogenide cells the electronic constant was a median 6% above that of a method in VASP, and the static one 9%. In this cell, the program warned that the k-points may be too few for this response.", "electronic_dielectric_constant": 9.0, "static_dielectric_constant": 29.1, "mean_born_charges_e": {"S": -2.1, "Sb": 3.12, "Se": -2.07}}, "run_times": ["r²SCAN+rVV10 relaxation, perturbation theory with a field and Allen–Feldman sums in our DFT code (100 atoms): 1,104 s on 16 vCPUs (AMD EPYC)."]}